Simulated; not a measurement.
{"formula": "Sr2Au3In2", "space_group": "Cmcm", "property": "orbital make-up of the electronic states", "method": {"name": "r²SCAN, with Löwdin's projections of the states", "program": "our DFT code", "known_error": "In our tests on 61 crystals, our DFT code and VASP agreed within 0.05 eV on a centre and 1 point on a share nine times in ten, but another choice of orbitals often changes a share by 10 to 60% of itself, and typically moves a centre by 0.1 eV, or by 0.3 for an early metal's d and 0.7 for a metal's p."}, "notes": ["Our DFT code projects the states on free atoms' orbitals, made orthogonal by Löwdin's method, and our own script averages over energy, so counts and shares are approximate.", "A shell's centre is the mean energy of the middle 80% of its filled states, over all its element's atoms, and its marks are the means around their 10% and 90% points. Its count includes its share of the bonds, so a formally empty shell has one too.", "Energies are from the Fermi level, and states are counted down to −12 eV, or −17 for In 5s and In 5p. A shell may have gaps between its marks, so its centre is a mean and needn't be a level. Weight in a distant band can pull a mark far out, and the centre too.", "Densities of states are of both spins, and are converged to about 5%, except beside narrow peaks and in dips. Those at the Fermi level are averaged over about 0.1 eV, so beside a steep edge they take in its tail.", "The rest of the states lies in shells that aren't named, such as most elements' outer s, or in no orbital, as between the atoms. Most metals' empty p shells aren't projected on, so their neighbours' counts and shares take in part of that weight.", "The empty d shell of Sr is projected on for the shares, and not for the counts.", "The d shell of Sr is wide enough to take in part of the neighbours' states, so its weight at the Fermi level can be too high.", "These states are calculated without spin–orbit coupling, which would split Au 5d and In 5p."], "values": {"filled_shells": {"Au 5d": {"electrons_per_atom": 9.7, "centre_eV": -4.78, "lower_mark_eV": -5.7, "upper_mark_eV": -3.7}, "In 5s": {"electrons_per_atom": 1.4, "centre_eV": -5.55, "lower_mark_eV": -8.4, "upper_mark_eV": -1.3}, "In 5p": {"electrons_per_atom": 2.5, "centre_eV": -2.92, "lower_mark_eV": -6.6, "upper_mark_eV": -0.4}}, "states_at_the_fermi_level_per_eV_per_atom": 0.41, "mean_states_per_eV_per_atom_in_ranges_from_the_fermi_level": {"−1.5 to 0 eV": 0.36, "−0.3 to 0 eV": 0.41, "0 to 0.3 eV": 0.41, "0 to 1.5 eV": 0.47}, "shares_at_the_fermi_level_percent": {"In 5p": 35, "Sr 4d": 31, "Au 5d": 7, "In 5s": 5, "the rest": 23}, "states_at_the_fermi_level_per_eV_per_atom_of_its_element": {"Sr 4d": 0.43, "Au 5d": 0.061, "In 5s": 0.066, "In 5p": 0.5}}, "structure": {"cell": {"a": 4.485, "b": 20.299, "c": 7.942}, "sites": [["Sr", "4c", 0, 0.056, 0.25], ["Sr", "4c", 0, 0.8525, 0.25], ["Au", "4c", 0, 0.2261, 0.25], ["Au", "8f", 0, 0.4387, 0.0662], ["In", "8f", 0, 0.3077, 0.5536]], "relaxed_in": "r²SCAN", "starting_structure": "a calculated one from the Alexandria database"}, "ground_state": {"method": "r²SCAN", "program": "our DFT code", "energy_above_hull_meV_per_atom": 3, "magnetic_order": "none"}, "notes_on_the_results": {"notes": ["Within 1.5 eV of the Fermi level the density of states, per eV and atom and averaged over about 0.1 eV, is highest (0.54) at +1.10 eV. Within 1.5 eV of the Fermi level it is lowest (0.29) at −1.45 eV."]}, "run_times": {"this_property": ["Our DFT code, r²SCAN single point with density of states, 2 runs (14 atoms, 320 k-points, 2,025-point k-mesh for the density of states): 81 to 90 s each on 16 vCPUs (AMD EPYC).", "Of these, the runs added for the analysis of the shells (methods run: r²SCAN) used 24 vCPU-minutes.", "Of these, the runs added for the analysis of the Fermi level (methods run: r²SCAN) used 22 vCPU-minutes.", "A calculation may also rest on runs that weren't added for it."]}}